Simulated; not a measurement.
{"formula": "Ca2CI", "space_group": "P2/m", "property": "band gap", "method": {"name": "HSE06, without phonons or spin–orbit coupling, but for the values that name the coupling", "program": "dft", "known_error": "In our tests HSE06 closed several narrow gaps, of up to 0.3 eV, and an optical one of 0.75 eV. A zero can also be false where the real crystal has a lower symmetry."}, "notes": ["The calculation keeps the crystal's symmetry, so it could miss a gap that needs orbitals or charges to order, or atoms to pair."], "values": {"band_gap_eV": 0.0, "band_gap_with_spin_orbit_eV": 0.0}, "structure": {"cell": {"a": 7.36, "b": 3.933, "c": 7.961, "beta": 111.46}, "sites": [["Ca", "2m", 0.219, 0, 0.699], ["Ca", "2n", 0.3039, 0.5, 0.319], ["C", "2m", 0.4454, 0, 0.55], ["I", "1a", 0, 0, 0], ["I", "1e", 0.5, 0.5, 0]], "relaxed_in": "r²SCAN+rVV10", "starting_structure": "a calculated one from the Alexandria database"}, "ground_state": {"method": "r²SCAN+rVV10", "program": "dft", "energy_above_hull_meV_per_atom": 64, "band_gap_eV": 0.0, "band_gap_with_spin_orbit_eV": 0.0, "magnetic_order": "none"}, "notes_on_the_results": {"notes": ["When HSE06 is made self-consistent with spin–orbit coupling, there is still no gap."]}, "run_times": {"this_property": ["HSE06 single point with band energies (8 atoms, 80 k-points, bands at 9 k-points): 32 s on 16 vCPUs (Intel Xeon).", "r²SCAN+SOC single point with band energies (8 atoms, 120 k-points, with a search for the band edges over many further k-points): 15 s on 16 vCPUs (Intel Xeon).", "HSE06+SOC single point with band energies (8 atoms, 80 k-points, bands at 4 k-points): 3.4 min on 16 vCPUs (Intel Xeon).", "r²SCAN single point (8 atoms, 48 k-points): 8 s on 4 vCPUs (Intel Xeon).", "r²SCAN single point (8 atoms, 432 k-points): 11 s on 16 vCPUs (Intel Xeon).", "r²SCAN single point with band energies (8 atoms, 200 k-points, bands at 302 k-points): 13 s on 16 vCPUs (Intel Xeon).", "Together these used 73 vCPU-minutes."]}}